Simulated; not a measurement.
{"fragment": "Ru(hfac)", "formula": "RuC5HO2F6", "abbreviations": {"hfac": "hexafluoroacetylacetonate, C5HO2F6"}, "face": "Ru(0001)", "about": "Part of a network of reactions for the thermal atomic layer deposition of Ru on itself. The slab was cut from the crystal at rev-vdW-DF2's lattice (a = 2.711, c = 4.276 Å), and is 6.4 Å thick, with its lowest 50% of atoms held. In rev-vdW-DF2's tests of this slab with Cl, CO and an adatom, a finer k-mesh than the energies' moved an energy of adsorption by up to 0.01 eV (0.5%), a wider cell (where the site was the same) by 0.01 eV (0.6%), and more held layers by 0.07 eV (3.3%), where the percentages are of those energies' mean size.", "method": "Plane-wave PAW DFT. rev-vdW-DF2 made the structures and vibrations, from starts that learned potentials proposed, and r²SCAN+rVV10, optB88-vdW and RPBE are single points on those structures. optB88-vdW is close kin to rev-vdW-DF2, so their agreement shows little, and RPBE has no dispersion, so it binds large fragments too weakly. A star marks what is adsorbed. Each fragment is alone in its cell on a clean face, where a film that grows is crowded and rough. Energies are electronic, with no zero-point energy unless they say so. The slab is Ru100, with its lowest 50 atoms held, in a cell of 1.59 nm² by 27.5 Å, with a dipole correction. Its k-mesh is 2×2 shifted for structures and 3×3 shifted for energies, which are extrapolated from a Gaussian smearing of 0.2 eV. Each energy had a search for lower electronic states. rev-vdW-DF2's also tested for a magnet, and the other methods have spin only where it found one. Free molecules and solids were relaxed in rev-vdW-DF2 too, in cells and meshes of their own, and each method has one cutoff for them and the slab. Atoms count as bonded within 1.22 times the sum of their covalent radii plus 0.1 Å, and hollows of different stacking aren't told apart. Wavenumbers are with the slab held still, so by the reduced mass the stretch of a bond to one of its atoms is too low, by up to about half where that atom is much the lighter.", "search": "The learned potential PET-MAD relaxed 112 starts, which were made by docking it at random sites. It then tried 96 changes to the lowest. Another learned potential relaxed 144 more starts. DFT relaxed 4 of the proposed structures.", "known_errors": ["Against 9 binding energies of H, O and small molecules on Ru, Rh and Ir, derived from measurements, the mean absolute error was 0.33 eV (29% of the mean size) in rev-vdW-DF2, 0.49 (43%) in r²SCAN+rVV10, 0.33 (29%) in optB88-vdW and 0.29 (25%) in RPBE. In rev-vdW-DF2, all of them were too strong. RPBE's error is mostly that of NH₃ and two alkanes, which it binds too weakly or not at all. In rev-vdW-DF2, 7 differences between them of over 0.2 eV (0.61 on average) were 25% off, and 100% had the right sign. So rev-vdW-DF2 missed our pass mark (0.2 eV and 25%, with differences under 50% off and 85% right in sign). Trends between faces are barely tested. No measured case had a halogen, a precursor or a large ligand, or was on Mo or a compound.", "In all 26 whole reactions that were checked against tabulated enthalpies (of metal halides, carbonyls and RuO₄), all four methods put the way from the gaseous precursor to the film too far uphill, by a mean 1.6 to 1.9 eV a molecule (47% to 57% of the mean size). Their spread doesn't show this error, and how it's shared among the steps is unknown.", "A random 75 early fragments were searched again, about three times as hard and from another seed. In rev-vdW-DF2 that found a state over 0.1 eV lower (3% of a mean formation energy) in 6 of them, by at most 0.8 eV. The larger ones among them had had about 50 to 65 starts on PET-MAD, where later ones have 112."], "first_starts_that_became_something_else_on_PET-MAD": {"Ru* + hfac*": 5, "Ru(CF3C(O)CHC(CF)O)* + 2 F*": 2, "Ru(CF3C(O)CC(CF3)O)* + H*": 1, "Ru* + CF3C(O)CC(CF3)O* + H*": 1, "others": 2}, "formation_energy_eV": {"reaction": "Ru(solid) + 2 H2O(g) + 5 CH4(g) + 6 HF(g) → Ru(hfac)* + 14.5 H2(g)", "rev-vdW-DF2": 9.12, "r²SCAN+rVV10": 9.33, "optB88-vdW": 8.75, "RPBE": 12.73, "range": "3.98 eV, 40% of their mean size (0.58 eV without RPBE)", "signs": "agree"}, "in_rev-vdW-DF2": {"bonded": "Ru to 3 Ru; C to 1 Ru (×3); O to 1 Ru", "bonds_to_the_slab_Å": {"Ru1–Ru(s)": [2.31, 2.36, 2.63], "C3–Ru(s)": [2.2], "C4–Ru(s)": [2.23], "C6–Ru(s)": [2.36], "O7–Ru(s)": [2.03]}, "own_bonds_Å": {"Ru1–O2": 1.91, "O2–C3": 1.39, "C3–C4": 1.5, "C4–C6": 1.42, "C6–O7": 1.33, "C6–C8": 1.53, "C8–F9": 1.35, "C8–F10": 1.37, "C8–F11": 1.35, "C3–C12": 1.53, "C12–F13": 1.36, "C12–F14": 1.34, "C12–F15": 1.39}, "bader_charge_e": -1.0, "bader_charges_e": {"Ru1": 0.37, "O2": -0.93, "C3": 0.43, "C4": -0.12, "C6": 0.58, "O7": -1.01, "C8": 1.72, "F9": -0.61, "F10": -0.64, "F11": -0.64, "C12": 1.68, "F13": -0.64, "F14": -0.61, "F15": -0.64}, "work_function_eV": {"clean": 5.29, "with_it": 5.34}, "d_band_centre_of_the_bonded_atoms_when_clean_eV": -1.46, "largest_move_of_a_slab_atom_Å": 0.18, "wavenumbers_cm-1": "47 57 67 70 75 88 108 116 145 165 171 209 219 231 262 301 308 371 402 416 453 478 504 531 544 587 608 636 675 723 756 780 854 944 992 1017 1047 1078 1093 1120 1171 1211 1287 1407 3045", "poses_and_their_eV_above_it_on_the_structures_mesh": [["Ru to 3 Ru; C to 1 Ru (×3); O to 1 Ru", 0.0], ["Ru to 3 Ru; O to 2 Ru; C to 1 Ru (×2); C to 2 Ru", 0.07], ["Ru to 3 Ru", 0.39], ["Ru to 3 Ru; O to 1 Ru", 0.47]], "structure_Å": "Ru1 0.00 0.00 1.78; O2 1.40 -0.57 2.94; C3 2.21 -1.48 2.26; C4 3.68 -1.22 2.26; H5 4.32 -1.96 2.76; C6 4.21 0.10 2.21; O7 3.46 1.19 2.02; C8 5.44 0.39 3.07; F9 5.08 0.68 4.33; F10 6.13 1.48 2.60; F11 6.31 -0.65 3.12; C12 1.93 -2.83 2.92; F13 0.66 -3.28 2.71; F14 2.10 -2.79 4.25; F15 2.78 -3.81 2.46; Ru(s) -1.15 -1.13 0.05; Ru(s) 1.72 -1.14 0.15; Ru(s) 0.34 1.48 0.04; Ru(s) 4.40 -1.04 0.16; Ru(s) 3.09 1.32 0.03"}, "run_times": ["a search for a fragment's poses with the learned potential PET-MAD (115 atoms): 988 s on 16 vCPUs (AMD EPYC).", "relaxations with a learned potential, and not DFT (115 atoms): 30 s on one shared H100.", "rev-vdW-DF2 relaxation of a slab, 5 runs (100 to 115 atoms): 82 to 1,029 s each on 16 vCPUs (AMD EPYC).", "rev-vdW-DF2 single point on a slab, with a search for lower electronic states, 4 runs (100 to 115 atoms): 43 to 1,783 s each on 16 vCPUs (AMD EPYC, Intel Xeon).", "r²SCAN+rVV10 single point on a slab, with a search for lower electronic states, 2 runs (100 to 115 atoms): 330 to 1,100 s each on 16 vCPUs (AMD EPYC, Intel Xeon).", "optB88-vdW single point on a slab, with a search for lower electronic states, 2 runs (100 to 115 atoms): 94 to 155 s each on 16 vCPUs (AMD EPYC).", "RPBE single point on a slab, with a search for lower electronic states, 2 runs (100 to 115 atoms): 73 to 406 s each on 16 vCPUs (AMD EPYC, Intel Xeon).", "rev-vdW-DF2 force constants of an adsorbate by finite differences in the DFT code, 3 runs (115 atoms): 1,124 to 1,702 s each on 16 vCPUs (AMD EPYC, Intel Xeon)."]}